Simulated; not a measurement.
{"material": "amorphous SiO₂/largely crystalline HfO₂ with an oxide layer of 75% V and 25% Be", "family": "dipole layers between amorphous silica and largely crystalline hafnia", "design": {"dopant": "Be", "codopant": "V", "share": 75}, "added_cations_1e14_per_cm2": {"Be": 1.81, "V": 5.44}, "method": "Learned potentials made this structure. NEP89 quenched the two films, and PET-MAD relaxed them, and then, with every mass set to 25 u, melted the middle of the stack at 5000 K, held it at 3200 K for 4.5 ps, cooled it to 1400 K in 9 ps and then to 100 K, and relaxed it. r²SCAN at 500 eV (PAW, Γ point, dipole correction) then relaxed it for up to 12 steps, towards 0.12 eV/Å. Atoms tagged 0 stayed where the potentials put them, and those tagged 2 moved as one body. The undoped stacks' and crystalline oxides' values were calculated beforehand in the DFT code, with the same PAW files. A threshold shift is the vacuum step of a blank, which is the same stack with a layer of HfO₂, less this stack's.", "check_against_measurements": "This method missed its check: for six elements, differences between mean shifts were 0.32 V off, where 0.25 was allowed and predicting no change gives 0.44. That supports a large change's direction, and not its size. The other quantities are unchecked. No measured shift was compared for Be. No measured shift was compared for V.", "limits": "There is no silicon channel, gate metal or fixed charge, and the layer was put at the interface by hand. The potentials have no explicit long-range electrostatics. PET-MAD's energies favour large dipoles more than r²SCAN's do, so it probably exaggerates differences between layers. The slab's free faces can set its gap. The melt's height is fixed by an assumed volume for each oxide, which the added thickness mostly repeats.", "note": "This is one small glass. Its step scatters from glass to glass by 0.6 to 1.2 V, depending on the layer, so only the mean of many is a prediction. A state's shares are as the DFT code divides it among the atoms, and another division would give other shares.", "zero_of_the_shifts": "The blank only adds HfO₂ to HfO₂, which should shift nothing, yet its vacuum step lies 0.26 ± 0.05 V from that of the stack with no layer, for an unknown cause. So the zero of these shifts is unsure by about that much, and those from the blank were mostly more negative than the measured ones.", "threshold_shift_of_all_cells_V": {"mean": 0.0, "standard_error": 0.072, "cells": 127, "mean_from_the_stack_with_no_layer": 0.265}, "r2SCAN": {"vacuum_step_hafnia_less_silica_eV": -1.89, "slab_gap_eV": 1.784, "highest_filled_state_shares": {"Si": 0.03, "O": 0.94, "Hf": 0.0, "Be": 0.02, "V": 0.01}, "lowest_empty_state_shares": {"Si": 0.0, "O": 0.21, "Hf": 0.03, "Be": 0.0, "V": 0.76}, "threshold_shift_V": -0.193, "largest_force_left_eV_per_angstrom": 0.086, "dopants": {"Be": {"effective_coordination_number": 2.9, "oxygen_bond_angstrom": 1.535, "share_of_its_oxygens_on_Si": 0.33, "share_of_its_oxygens_on_Hf": 0.17}, "V": {"effective_coordination_number": 3.83, "oxygen_bond_angstrom": 1.728, "share_of_its_oxygens_on_Si": 0.17, "share_of_its_oxygens_on_Hf": 0.67}}, "Si_O_Si_bridges": 45, "oxygens_on_one_Si": 6, "O_O_bonds": 0}, "structure_from_the_learned_potentials": {"cell_angstrom": [10.5, 10.5, 29.0], "elements": "Si Si Si O O Si O Si O O O O O Si O Si O Si O O O Si O O Si O O O O O Si Si Si O Si Si O Si O O O O Si O Si O O O O O Si Si O O O Si Si O O O Si O O Si O O O O O O O O Hf O O O Hf O O O O O O O O O O O Hf Hf O O O O Hf O Hf Hf Hf Hf Hf O O O O Hf O Hf O Hf Hf O O O O Hf O O Hf O Hf Hf Hf O O Hf Hf O Hf Hf O O O O Hf O O O O O O O O O Be O O V O V O O Be O O V O O O O O O V V O V O O O", "tags": "1000001001111010101000100000111111001100000110100011111111101111011010001222122122122221111112211121212112121222112111222112211122122121112212211111111111111111111111111", "positions_angstrom": [[4.381, 6.073, 11.643], [4.351, 6.326, 8.615], [2.448, 8.462, 7.767], [2.838, 4.144, 5.927], [7.627, 9.33, 5.069], [5.653, 1.527, 7.516], [5.276, 0.628, 8.777], [7.677, 0.293, 5.763], [6.146, 0.677, 6.197], [2.453, 2.446, 12.264], [7.616, 7.48, 12.108], [3.872, 6.318, 10.136], [4.11, 7.49, 12.42], [7.079, 5.138, 5.869], [6.234, 5.623, 15.764], [1.261, 4.443, 6.176], [2.123, 4.119, 10.15], [0.442, 7.311, 6.117], [4.47, 9.173, 10.419], [1.574, 8.473, 6.383], [0.241, 3.421, 5.375], [9.214, 2.897, 5.692], [8.583, 5.061, 11.907], [8.537, 1.519, 5.032], [8.112, 7.9, 5.699], [5.745, 7.101, 8.457], [7.882, 7.853, 7.32], [10.353, 6.924, 7.568], [10.052, 3.792, 10.095], [8.016, 9.935, 11.3], [0.101, 7.559, 9.066], [9.371, 10.108, 10.384], [7.495, 6.098, 11.329], [0.413, 6.171, 9.855], [7.291, 6.694, 8.309], [4.309, 4.074, 6.605], [5.84, 9.409, 12.622], [7.392, 9.025, 12.46], [3.362, 9.729, 8.115], [4.557, 2.524, 6.917], [8.149, 4.062, 5.307], [8.451, 0.153, 7.181], [8.473, 1.536, 8.049], [9.518, 8.642, 9.601], [4.038, 10.362, 9.413], [7.405, 5.312, 7.461], [1.465, 8.42, 9.039], [3.285, 7.091, 7.681], [7.002, 2.208, 8.119], [9.685, 7.836, 5.265], [4.378, 9.042, 12.04], [9.835, 4.051, 11.698], [7.875, 6.376, 9.769], [9.126, 6.572, 14.504], [7.782, 7.738, 16.853], [9.218, 1.778, 13.774], [3.412, 1.211, 11.846], [9.081, 0.925, 9.443], [7.671, 1.311, 13.403], [4.376, 4.826, 8.04], [2.22, 4.003, 11.78], [5.951, 5.614, 11.563], [3.474, 4.902, 12.3], [0.77, 4.631, 9.386], [0.984, 4.418, 7.796], [3.202, 0.965, 10.255], [0.109, 10.331, 11.357], [9.368, 2.627, 7.289], [9.511, 2.713, 12.503], [7.318, 6.586, 5.134], [1.026, 5.926, 5.539], [5.529, 4.662, 5.679], [1.473, 10.134, 19.828], [3.781, 6.428, 22.145], [6.268, 1.181, 23.904], [3.781, 9.927, 22.147], [6.233, 3.011, 19.757], [6.31, 6.428, 21.947], [1.063, 6.424, 21.968], [5.011, 4.753, 20.349], [6.267, 4.679, 23.902], [3.468, 1.174, 23.965], [2.57, 4.175, 20.473], [8.708, 8.175, 23.968], [1.022, 4.674, 23.924], [6.268, 8.184, 23.897], [9.037, 2.921, 22.153], [1.916, 3.963, 18.14], [6.341, 10.103, 19.816], [3.954, 8.163, 18.53], [5.31, 8.235, 20.236], [2.552, 7.623, 16.798], [5.54, 6.695, 18.158], [6.31, 9.935, 21.943], [2.32, 6.425, 23.548], [5.82, 3.06, 14.422], [1.144, 6.547, 19.926], [1.941, 5.646, 16.777], [10.155, 1.172, 22.448], [5.211, 3.722, 16.283], [7.561, 9.926, 23.532], [10.459, 8.152, 20.26], [1.064, 9.926, 21.967], [8.282, 9.673, 19.137], [2.681, 10.24, 15.381], [2.319, 2.923, 23.547], [7.57, 1.447, 19.452], [10.152, 4.672, 22.45], [2.215, 1.43, 19.729], [7.56, 6.425, 23.535], [2.319, 9.925, 23.548], [9.037, 9.923, 22.151], [2.858, 9.898, 17.977], [2.52, 8.316, 19.942], [6.312, 2.924, 21.945], [0.871, 2.934, 19.742], [3.653, 4.883, 16.24], [5.217, 1.186, 20.331], [7.56, 2.922, 23.534], [3.468, 8.175, 23.964], [4.899, 4.677, 22.428], [4.38, 0.037, 16.363], [6.595, 6.216, 19.898], [1.065, 2.919, 21.966], [3.783, 2.926, 22.149], [9.347, 8.082, 18.218], [1.515, 9.284, 16.544], [0.07, 4.782, 20.322], [4.898, 8.179, 22.426], [4.9, 1.177, 22.428], [5.348, 9.785, 18.136], [1.024, 8.176, 23.925], [8.706, 4.672, 23.966], [4.955, 1.656, 12.211], [10.153, 8.175, 22.45], [8.707, 0.809, 17.095], [10.264, 1.104, 20.228], [10.118, 8.584, 16.096], [1.024, 1.176, 23.925], [8.71, 1.171, 23.966], [7.505, 4.477, 19.764], [9.038, 6.424, 22.156], [3.467, 4.676, 23.963], [8.073, 9.129, 13.95], [0.17, 10.094, 12.839], [4.772, 3.477, 18.374], [9.056, 4.776, 16.594], [9.469, 8.206, 14.497], [10.244, 0.584, 13.928], [9.019, 0.77, 18.679], [9.104, 2.64, 15.172], [0.355, 6.673, 18.064], [9.806, 5.488, 15.38], [0.206, 8.576, 13.435], [0.778, 4.543, 12.313], [3.43, 4.443, 19.111], [4.35, 1.936, 16.465], [3.305, 10.196, 12.519], [5.117, 8.302, 16.049], [3.04, 6.154, 18.863], [5.558, 0.411, 14.741], [0.23, 9.884, 18.202], [5.991, 1.585, 13.648], [8.772, 3.161, 16.83], [8.186, 7.111, 19.421], [6.22, 7.113, 16.544], [7.106, 3.116, 17.238], [0.778, 5.32, 15.346], [9.82, 2.682, 18.242]]}, "structure_after_r2SCAN": {"cell_angstrom": [10.5, 10.5, 29.0], "elements": "Si Si Si O O Si O Si O O O O O Si O Si O Si O O O Si O O Si O O O O O Si Si Si O Si Si O Si O O O O Si O Si O O O O O Si Si O O O Si Si O O O Si O O Si O O O O O O O O Hf O O O Hf O O O O O O O O O O O Hf Hf O O O O Hf O Hf Hf Hf Hf Hf O O O O Hf O Hf O Hf Hf O O O O Hf O O Hf O Hf Hf Hf O O Hf Hf O Hf Hf O O O O Hf O O O O O O O O O Be O O V O V O O Be O O V O O O O O O V V O V O O O", "tags": "1000001001111010101000100000111111001100000110100011111111101111011010001222122122122221111112211121212112121222112111222112211122122121112212211111111111111111111111111", "positions_angstrom": [[4.327, 6.114, 11.645], [4.351, 6.326, 8.615], [2.448, 8.462, 7.767], [2.838, 4.144, 5.927], [7.627, 9.33, 5.069], [5.653, 1.527, 7.516], [5.284, 0.625, 8.777], [7.677, 0.293, 5.763], [6.146, 0.677, 6.197], [2.401, 2.465, 12.26], [7.595, 7.55, 12.11], [3.844, 6.33, 10.129], [4.049, 7.53, 12.424], [7.079, 5.138, 5.869], [5.96, 5.963, 15.889], [1.261, 4.443, 6.176], [2.066, 4.119, 10.159], [0.442, 7.311, 6.117], [4.458, 9.199, 10.431], [1.574, 8.473, 6.383], [0.241, 3.421, 5.375], [9.214, 2.897, 5.692], [8.535, 5.112, 11.929], [8.537, 1.519, 5.032], [8.112, 7.9, 5.699], [5.745, 7.101, 8.457], [7.882, 7.853, 7.32], [10.353, 6.924, 7.568], [9.991, 3.828, 10.085], [7.99, 10.003, 11.307], [0.093, 7.574, 9.067], [9.363, 10.138, 10.397], [7.456, 6.157, 11.344], [0.393, 6.185, 9.857], [7.291, 6.694, 8.309], [4.309, 4.074, 6.605], [5.792, 9.453, 12.65], [7.342, 9.093, 12.454], [3.362, 9.729, 8.115], [4.557, 2.524, 6.917], [8.149, 4.062, 5.307], [8.451, 0.153, 7.181], [8.473, 1.536, 8.049], [9.521, 8.665, 9.622], [4.034, 10.374, 9.407], [7.405, 5.312, 7.461], [1.464, 8.42, 9.039], [3.285, 7.091, 7.681], [7.002, 2.208, 8.119], [9.685, 7.836, 5.265], [4.342, 9.082, 12.048], [9.766, 4.084, 11.685], [7.855, 6.402, 9.782], [9.014, 6.787, 14.552], [7.591, 8.026, 16.974], [9.115, 1.92, 13.823], [3.384, 1.255, 11.827], [9.092, 0.942, 9.44], [7.518, 1.564, 13.624], [4.376, 4.826, 8.04], [2.163, 4.022, 11.782], [5.908, 5.686, 11.587], [3.408, 4.942, 12.297], [0.729, 4.645, 9.377], [0.984, 4.418, 7.796], [3.195, 0.988, 10.239], [0.083, 10.37, 11.393], [9.368, 2.627, 7.289], [9.399, 2.746, 12.478], [7.318, 6.586, 5.134], [1.026, 5.926, 5.539], [5.529, 4.662, 5.679], [1.16, 10.456, 19.984], [3.57, 6.824, 22.318], [6.057, 1.578, 24.077], [3.57, 10.324, 22.319], [6.028, 3.397, 20.016], [6.099, 6.824, 22.12], [0.852, 6.82, 22.141], [4.819, 5.14, 20.51], [6.056, 5.075, 24.074], [3.257, 1.57, 24.137], [2.557, 4.114, 20.344], [8.497, 8.572, 24.14], [0.811, 5.071, 24.097], [6.057, 8.58, 24.07], [8.826, 3.317, 22.325], [1.574, 4.332, 18.217], [6.094, 10.477, 19.957], [3.678, 8.504, 18.78], [5.082, 8.618, 20.424], [2.438, 7.986, 16.967], [5.31, 7.132, 18.284], [6.099, 10.331, 22.116], [2.108, 6.821, 23.72], [5.487, 3.328, 14.454], [0.922, 6.939, 20.097], [1.712, 6.062, 16.949], [9.944, 1.569, 22.62], [5.086, 4.015, 16.382], [7.35, 10.322, 23.705], [10.224, 8.562, 20.405], [0.853, 10.322, 22.139], [8.018, 10.045, 19.272], [2.471, 10.593, 15.569], [2.108, 3.32, 23.72], [7.301, 1.846, 19.466], [9.941, 5.069, 22.623], [1.927, 1.719, 19.837], [7.349, 6.822, 23.707], [2.108, 10.321, 23.721], [8.826, 10.32, 22.323], [2.564, 10.19, 18.204], [2.27, 8.661, 20.2], [6.101, 3.32, 22.117], [0.646, 3.255, 19.864], [3.486, 5.156, 16.787], [5.002, 1.558, 20.508], [7.349, 3.318, 23.706], [3.257, 8.571, 24.136], [4.688, 5.074, 22.601], [4.226, 0.291, 16.454], [6.343, 6.585, 20.04], [0.854, 3.315, 22.138], [3.572, 3.322, 22.321], [9.094, 8.441, 18.366], [1.307, 9.62, 16.716], [-0.04, 5.135, 20.492], [4.687, 8.575, 22.599], [4.689, 1.574, 22.6], [5.079, 10.101, 18.295], [0.813, 8.573, 24.097], [8.495, 5.068, 24.138], [4.911, 1.774, 12.187], [9.942, 8.572, 22.622], [8.378, 1.104, 17.15], [9.981, 1.485, 20.395], [9.963, 8.831, 16.198], [0.813, 1.573, 24.097], [8.499, 1.568, 24.139], [7.282, 4.859, 19.811], [8.827, 6.821, 22.328], [3.256, 5.073, 24.135], [8.007, 9.277, 13.944], [0.096, 10.213, 12.883], [4.718, 3.797, 18.495], [9.143, 5.039, 16.585], [9.395, 8.414, 14.569], [10.099, 0.686, 13.964], [8.754, 1.134, 18.717], [9.191, 2.837, 15.197], [0.182, 7.073, 18.204], [9.825, 5.761, 15.352], [0.17, 8.721, 13.538], [0.714, 4.539, 12.324], [3.238, 4.706, 18.998], [4.332, 2.188, 16.616], [3.285, 10.255, 12.524], [5.026, 8.7, 16.045], [2.784, 6.473, 19.114], [5.251, 0.681, 14.718], [-0.075, 10.268, 18.31], [5.816, 1.856, 13.701], [8.722, 3.446, 16.782], [7.957, 7.481, 19.584], [6.008, 7.47, 16.652], [7.047, 3.5, 17.015], [0.811, 5.775, 15.334], [9.633, 2.908, 18.276]]}, "run_times": ["melt and quench of 2 cells with the learned potential PET-MAD, 64 runs (169 atoms): 3,076 to 5,686 s each on 4 vCPUs (AMD EPYC, Intel Xeon).", "r²SCAN relaxation, 127 runs (169 atoms): 107 to 1,197 s each on 16 vCPUs (AMD EPYC, Intel Xeon).", "HSE06 single point, 4 runs (169 atoms): 589 to 665 s each on 16 vCPUs (AMD EPYC)."]}